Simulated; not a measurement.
{"formula": "CrSn3(PO4)6", "space_group": "R3", "property": "surface energy and band edges", "of": {"face": "(1 0 -1 1)", "terminations": ["half a plane of O, with O at 0.26 Å and P at 0.39 Å beneath it as cut", "half a plane of O, with O at 0.12 Å beneath it as cut"]}, "method": {"name": "r²SCAN on a slab", "program": "dft"}, "notes": ["The cut leaves half of one plane on each side, and a face that ends in a whole plane can have very different values.", "The cut breaks 7.6 Sn–O (1.99 to 2.06 Å) and 1.5 P–O (1.57 Å) bonds per nm², for the two new faces together.", "The slab's two sides differ, so its energy and stress are their means, and any pair of numbers is in the order of the terminations.", "The slab is bare and stoichiometric. A learned potential (PET-OMat) chose its cut.", "The values leave out spin–orbit coupling."], "caution": "Some of these results are doubtful; see the notes after them.", "values": {"mean_surface_energy_J_per_m2": null, "ionisation_energy_eV": null, "electron_affinity_eV": null}, "structure": {"cell": {"a": 8.418, "c": 22.153}, "sites": [["Cr", "3a", 0, 0, -0.0013], ["Sn", "3a", 0, 0, 0.211], ["Sn", "3a", 0, 0, 0.5], ["Sn", "3a", 0, 0, 0.7169], ["P", "9b", 0.0029, 0.2835, 0.106], ["P", "9b", 0.0131, 0.7214, 0.6067], ["O", "9b", 0.0098, 0.8088, 0.6657], ["O", "9b", 0.0003, 0.179, 0.047], ["O", "9b", 0.0088, 0.8326, 0.9506], ["O", "9b", 0.0602, 0.84, 0.2629], ["O", "9b", 0.0841, 0.8565, 0.5542], ["O", "9b", 0.1526, 0.453, 0.4323], ["O", "9b", 0.1865, 0.446, 0.8244], ["O", "9b", 0.2012, 0.4357, 0.1155]], "relaxed_in": "r²SCAN", "starting_structure": "a calculated one from the Alexandria database", "slab": {"atoms": 102, "thickness_A": 20.8, "surface_cell": {"a": 8.42, "b": 8.84, "gamma": 118.4}}}, "ground_state": {"method": "r²SCAN", "program": "dft", "energy_above_hull_meV_per_atom": 68, "magnetic_order": "none"}, "notes_on_the_results": {"notes": ["As cut, the slab has an electric field inside, from a polar cut or from charge that passes between its sides, and it wasn't relaxed. Another termination of this face needn't have one. Such a field tilts a slab's levels, and makes its energy depend on its thickness. So its figures are unreliable, and none is given as a value.", "The remaining notes are on the crystal's structure and ground state.", "At its size, the gap in r²SCAN is typically 20 to 40% too narrow, by our tests, and can be under half the real one."], "on_the_method": {"known_error": "None applies, since it gives no value."}}, "run_times": {"this_property": ["The learned potential PET-OMat, first guess at the structure, which DFT may not use (34 atoms): 11 s on 4 vCPUs (Intel Xeon).", "The learned potential PET-OMat, screening and relaxations of candidate slabs, 4 runs: from 2.4 min (at most 128 atoms, 1 face) to 11 min (at most 128 atoms, 9 faces) on 16 vCPUs (AMD EPYC), summing to 26 min.", "r²SCAN single point, 21 runs: from 21 s (34 atoms, 96 k-points) to 8.7 min (102 atoms, 49 k-points, cell with vacuum) on 16 vCPUs, summing to 54 min.", "r²SCAN relaxation in a fixed cell, 9 runs (cell with vacuum): from 35 s (68 atoms, 25 k-points, 5 steps) to 16 min (102 atoms, 25 k-points, 20 steps) on 16 vCPUs, summing to 28 min.", "r²SCAN single point with band energies, 4 runs: from 11 s (34 atoms, 50 k-points, bands at 1 k-point) to 14 min (102 atoms, 49 k-points, bands at 20 k-points, cell with vacuum) on 16 vCPUs, summing to 23 min.", "HSE06 single point with band energies (34 atoms, 50 k-points, bands at 4 k-points): 2.1 min on 16 vCPUs (AMD EPYC).", "HSE06 single point (68 atoms, 9 k-points, cell with vacuum): 7.2 min on 16 vCPUs (Intel Xeon).", "Together these used 37 vCPU-hours.", "These runs were for 4 cuts of its faces together."]}}